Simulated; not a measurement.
{"formula": "AgGa2", "space_group": "P4/mmm", "property": "orbital make-up of the electronic states", "method": {"name": "r²SCAN, with Löwdin's projections of the states", "program": "our DFT code", "known_error": "In our tests on 61 crystals, our DFT code and VASP agreed within 0.05 eV on a centre and 1 point on a share nine times in ten, but another choice of orbitals often changes a share by 10 to 60% of itself, and typically moves a centre by 0.1 eV, or by 0.3 for an early metal's d and 0.7 for a metal's p."}, "notes": ["Our DFT code projects the states on free atoms' orbitals, made orthogonal by Löwdin's method, and our own script averages over energy, so counts and shares are approximate.", "A shell's centre is the mean energy of the middle 80% of its filled states, over all its element's atoms, and its marks are the means around their 10% and 90% points. Its count includes its share of the bonds, so a formally empty shell has one too.", "Energies are from the Fermi level, and states are counted down to −12 eV, or −17 for Ga 4s and Ga 4p. A shell may have gaps between its marks, so its centre is a mean and needn't be a level. Weight in a distant band can pull a mark far out, and the centre too.", "Densities of states are of both spins, and are converged to about 5%, except beside narrow peaks and in dips. Those at the Fermi level are averaged over about 0.1 eV, so beside a steep edge they take in its tail.", "The rest of the states lies in shells that aren't named, such as most elements' outer s, or in no orbital, as between the atoms. Most metals' empty p shells aren't projected on, so their neighbours' counts and shares take in part of that weight."], "caution": "The crystal's structure or ground state is in some doubt; see the notes after the results.", "structure": {"cell": {"a": 2.955, "c": 6.16}, "sites": [["Ag", "1a", 0, 0, 0], ["Ga", "2h", 0.5, 0.5, 0.2983]], "relaxed_in": "r²SCAN", "starting_structure": "a calculated one, made by putting other elements into a structure from the Materials Project or the Crystallography Open Database and relaxing it with the learned potential PET-OMat"}, "values": {"filled_shells": {"Ag 4d": {"electrons_per_atom": 9.7, "centre_eV": -5.67, "lower_mark_eV": -7.0, "upper_mark_eV": -4.4}, "Ga 4s": {"electrons_per_atom": 1.2, "centre_eV": -6.4, "lower_mark_eV": -9.6, "upper_mark_eV": -1.7}, "Ga 4p": {"electrons_per_atom": 2.1, "centre_eV": -3.74, "lower_mark_eV": -8.3, "upper_mark_eV": -0.7}}, "states_at_the_fermi_level_per_eV_per_atom": 0.31, "mean_states_per_eV_per_atom_in_ranges_from_the_fermi_level": {"−1.5 to 0 eV": 0.32, "−0.3 to 0 eV": 0.29, "0 to 0.3 eV": 0.33, "0 to 1.5 eV": 0.29}, "shares_at_the_fermi_level_percent": {"Ga 4p": 65, "Ga 4s": 20, "Ag 4d": 8, "the rest": 7}, "states_at_the_fermi_level_per_eV_per_atom_of_its_element": {"Ag 4d": 0.07, "Ga 4s": 0.093, "Ga 4p": 0.3}}, "ground_state": {"method": "r²SCAN", "program": "our DFT code", "energy_above_hull_meV_per_atom": 54, "magnetic_order": "none"}, "notes_on_the_results": {"notes": ["Within 1.5 eV of the Fermi level the density of states, per eV and atom and averaged over about 0.1 eV, is highest (0.39) at −1.35 eV. Within 1.5 eV of the Fermi level it is lowest (0.23) at +0.75 eV.", "The remaining notes are on the crystal's structure and ground state.", "Learned potentials relaxed some other structures of this formula and put them higher, and DFT didn't calculate them, so one may still be lower."]}, "run_times": {"this_property": ["Our DFT code, r²SCAN single point with density of states (3 atoms, 864 k-points, 5,324-point k-mesh for the density of states): 15 s on 4 vCPUs (AMD EPYC)."]}}